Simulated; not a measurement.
{"material": "PbSn₀.₂₅Ti₀.₇₅O₃/KTaO₃ on GdScO₃(001)", "family": "junctions of perovskite oxides", "design": {"substrate": "GdScO3", "face": "001", "first": "PbSn0.25Ti0.75O3", "second": "KTaO3"}, "junction": "PbSn₀.₂₅Ti₀.₇₅O₃/KTaO₃ on GdScO₃(001)", "structure": "perovskite", "substrate": "GdScO₃", "face": "(001)", "method": {"program": "dft", "version": "0.2.0 for most permittivities and relaxations of superlattices", "settings": "PAW at 520 eV. Each layer is relaxed in r²SCAN as a strained bulk crystal. Its band edges are those of a dielectric-dependent hybrid, which is PBE0 with its share of exact exchange set once to the inverse of the layer's electronic permittivity in r²SCAN. r²SCAN adds the shifts from a finer k-mesh and from spin–orbit coupling. The potentials at the atoms of an r²SCAN superlattice line up the two layers, whose middles are held while the interfaces relax, and the barriers are the mean of its two interfaces'."}, "check_against_measurements": {"summary": "The barrier for holes was compared with five measured junctions (Schafranek et al., 2011; Treske et al., 2015; Baniecki et al., 2017; Kim et al., 2019; Hoffmann et al., 2026), which are too few for a verdict. Two of the five are photoemission values that their authors think 0.3 and 0.4 eV too small, and two more junctions were left out since laboratories disagree. Its mean error was 0.58 eV in a value, more than the measured values' mean size of 0.34 eV, and 0.43 eV in a change between two junctions, which beats predicting no change (0.73 eV) only through one of the five. Two barriers calculated as 1.1 eV were measured as 0.16 and 0.30 eV, and one calculated as −0.54 eV as 0.15 eV. HSE06, which hadn't been chosen beforehand, did better on the same five, with 0.37 eV in a value and 0.16 eV in a change. The barrier for electrons did worse than predicting no change, with a mean error of 1.2 eV on six junctions, whose values were derived from valence offsets and gaps, or from tunnelling fits that their authors call underestimates (Kim et al., 2017 and 2019; Cho et al., 2021). Alloys and the gaps are unchecked.", "properties": {"barrier for holes": {"bar": "missed, with too few cases, an error in a change of 0.43 eV, against a bar of 0.35 and 0.73 for predicting no change, and an error in a value of 0.58 eV, against a bar of 0.17", "least_change_taken_as_resolved": "0.75 eV"}}, "failed": {"barrier for electrons": "an error in a change of 0.83 eV, against a bar of 0.13 and 0.27 for predicting no change"}}, "warnings": "An alloy is one small ordered cell, the interfaces are undoped, and the atoms don't vibrate. Whether a layer could be grown, or would relax its strain, separate or take another structure, is untested. Each bulk layer keeps a centre of inversion, so a ferroelectric is calculated unpolarised. The superlattice's free planes can polarise. In five junctions with a titanate, barring their moves in the plane changed the r²SCAN line-up by up to 0.05 eV. Relaxed in the DFT code's r²SCAN, eleven alloys' lattice constants lay from 0.1% below to 0.8% above the interpolated ones, so an alloy's strains can be out by that much. Two B cations in equal amounts are in rock-salt order, whose gap may be far from a random alloy's. The layers share an AO plane at one interface and a BO₂ plane at the other, and the barriers are the mean of the two. Those planes leave no charge even where the cations' valences differ, so any electron gas is left out.", "definitions": "The barrier for electrons is the second layer's conduction edge less the first's, and that for holes is the first's valence edge less the second's. Of the four methods, the last is the result, and the only one that the check against measurements speaks of. The substrate only sets the lattice in the plane. Strain is positive under tension, against a lattice that in an alloy is interpolated linearly between calculated ones.", "barriers_from_the_first_layer_into_the_second_eV": {"r²SCAN": {"electrons": 0.222, "holes": 0.541}, "HSE06": {"electrons": 0.075, "holes": 0.814}, "dielectric-dependent hybrid": {"electrons": 0.296, "holes": 1.033}, "that hybrid with spin–orbit coupling": {"electrons": 0.18, "holes": 1.026}}, "calculated_alignment": "straddling (type I)", "layers": [{"material": "PbSn₀.₂₅Ti₀.₇₅O₃", "is_an_ordered_model_of_an_alloy": true, "strains_along_the_cell_vectors_in_the_plane_percent": [-0.21, -0.21], "principal_strains_in_the_plane_percent": [-0.21, -0.21], "strain_along_the_growth_percent": 0.38, "mean_bonds_A": {"Sn–O": 2.051, "Ti–O": 1.975}, "mean_B_O_B_angles_degrees": {"in the plane": 168.5, "across the plane": 171.7}, "electronic_permittivity_r2scan": 6.95, "share_of_exact_exchange": 0.144, "orbitals_of_the_edges_r2scan": {"valence": {"O 2p": 0.727, "Pb 6s": 0.266}, "conduction": {"Ti 3d": 0.998}}, "gap_eV": {"r²SCAN": 1.884, "HSE06": 2.713, "dielectric-dependent hybrid": 2.616, "that hybrid with spin–orbit coupling": 2.593}, "structure_before_relaxing_A": {"symbols": ["O", "O", "O", "O", "O", "O", "O", "O", "O", "O", "O", "O", "Sn", "Ti", "Ti", "Ti", "Pb", "Pb", "Pb", "Pb"], "cell": [[5.601, 0.0, 0.0], [0.0, 5.601, 0.0], [0.0, 0.0, 7.9482]], "positions": [[1.260225, 1.540275, -0.198705], [4.060725, 1.260225, 0.198705], [1.540275, 4.340775, -0.198705], [4.340775, 4.060725, 0.198705], [0.280051, 0.0, 1.98705], [2.520449, 2.8005, 1.98705], [1.260225, 1.540275, 4.172804], [4.060725, 1.260225, 3.775395], [1.540275, 4.340775, 4.172804], [4.340775, 4.060725, 3.775395], [-0.280051, 0.0, 5.96115], [3.080551, 2.8005, 5.96115], [0.0, 0.0, 0.0], [2.8005, 2.8005, 0.0], [0.0, 0.0, 3.9741], [2.8005, 2.8005, 3.9741], [2.8005, 0.0, 1.98705], [0.0, 2.8005, 1.98705], [2.8005, 0.0, 5.96115], [0.0, 2.8005, 5.96115]]}, "structure_after_relaxing_A": {"symbols": ["O", "O", "O", "O", "O", "O", "O", "O", "O", "O", "O", "O", "Sn", "Ti", "Ti", "Ti", "Pb", "Pb", "Pb", "Pb"], "cell": [[5.601, 0.0, 0.0], [0.0, 5.601, 0.0], [-0.006543, -0.025448, 7.967973]], "positions": [[1.226887, 1.609975, 7.938735], [3.970741, 1.239954, 0.130536], [1.623715, 4.335598, 7.837437], [4.36757, 3.965577, 0.029237], [0.124066, -0.095272, 2.045666], [2.68778, 2.873696, 2.005548], [1.445929, 1.3403, 4.009123], [4.241288, 1.432645, 3.860494], [1.353169, 4.142908, 4.107479], [4.148527, 4.235252, 3.95885], [5.470391, 0.069825, 5.922306], [2.906676, 2.701856, 5.962424], [-0.0, 0.0, 0.0], [2.8005, 2.8005, 0.0], [-0.003272, -0.012724, 3.983986], [2.797228, 2.787776, 3.983986], [2.787114, -0.028271, 2.051686], [0.011676, 2.803702, 2.033618], [2.807343, 0.002824, 5.916286], [-0.018219, 2.77185, 5.934354]]}}, {"material": "KTaO₃", "is_an_ordered_model_of_an_alloy": false, "strains_along_the_cell_vectors_in_the_plane_percent": [-0.74, -0.74], "principal_strains_in_the_plane_percent": [-0.74, -0.74], "strain_along_the_growth_percent": 0.27, "mean_bonds_A": {"Ta–O": 1.987}, "mean_B_O_B_angles_degrees": {"in the plane": 179.9, "across the plane": 179.9}, "electronic_permittivity_r2scan": 4.89, "share_of_exact_exchange": 0.204, "orbitals_of_the_edges_r2scan": {"valence": {"O 2p": 1.0}, "conduction": {"Ta 5d": 1.0}}, "gap_eV": {"r²SCAN": 2.647, "HSE06": 3.602, "dielectric-dependent hybrid": 3.945, "that hybrid with spin–orbit coupling": 3.798}, "structure_before_relaxing_A": {"symbols": ["O", "O", "O", "O", "O", "O", "O", "O", "O", "O", "O", "O", "Ta", "Ta", "Ta", "Ta", "K", "K", "K", "K"], "cell": [[5.601, 0.0, 0.0], [0.0, 5.601, 0.0], [0.0, 0.0, 8.01585]], "positions": [[1.260225, 1.540275, -0.200406], [4.060725, 1.260225, 0.200406], [1.540275, 4.340775, -0.200406], [4.340775, 4.060725, 0.200406], [0.280036, 0.0, 2.003962], [2.520464, 2.8005, 2.003962], [1.260225, 1.540275, 4.208331], [4.060725, 1.260225, 3.807518], [1.540275, 4.340775, 4.208331], [4.340775, 4.060725, 3.807518], [-0.280036, 0.0, 6.011887], [3.080536, 2.8005, 6.011887], [0.0, 0.0, 0.0], [2.8005, 2.8005, 0.0], [0.0, 0.0, 4.007925], [2.8005, 2.8005, 4.007925], [2.8005, 0.0, 2.003962], [0.0, 2.8005, 2.003962], [2.8005, 0.0, 6.011887], [0.0, 2.8005, 6.011887]]}, "structure_after_relaxing_A": {"symbols": ["O", "O", "O", "O", "O", "O", "O", "O", "O", "O", "O", "O", "Ta", "Ta", "Ta", "Ta", "K", "K", "K", "K"], "cell": [[5.601, 0.0, 0.0], [0.0, 5.601, 0.0], [0.0, 0.0, 8.001545]], "positions": [[1.399723, 1.40077, 8.000824], [4.200223, 1.39973, 0.000721], [1.400777, 4.20127, 8.000824], [4.201277, 4.20023, 0.000721], [0.00093, 0.000111, 2.000386], [2.79957, 2.800611, 2.000386], [1.399723, 1.40077, 4.001493], [4.200223, 1.39973, 4.000052], [1.400777, 4.20127, 4.001493], [4.201277, 4.20023, 4.000052], [5.60007, -0.000111, 6.001159], [2.80143, 2.800389, 6.001159], [0.0, 0.0, 0.0], [2.8005, 2.8005, 0.0], [0.0, 0.0, 4.000772], [2.8005, 2.8005, 4.000772], [2.80058, -1e-06, 2.000386], [-8e-05, 2.800499, 2.000386], [2.80042, 1e-06, 6.001159], [8e-05, 2.800501, 6.001159]]}}], "superlattice": {"thicknesses_A": {"KTaO₃": 22.0, "PbSn₀.₂₅Ti₀.₇₅O₃": 25.9}, "atoms_held": [1, 3, 6, 8, 11, 14, 17, 20, 23, 26, 29, 31, 34, 36, 39, 42, 45, 48, 51, 53, 56, 59, 63, 66, 70, 73, 76, 79, 82, 85, 89, 92, 95, 98, 102, 105, 108, 111, 115, 118], "structure_before_relaxing_A": {"symbols": ["O", "O", "O", "O", "O", "O", "O", "O", "O", "O", "O", "O", "O", "O", "O", "O", "O", "O", "O", "O", "O", "O", "O", "O", "O", "O", "O", "O", "O", "O", "O", "O", "O", "Ta", "Ta", "Ta", "Ta", "Ta", "Ta", "Ta", "Ta", "Ta", "Ta", "Ta", "K", "K", "K", "K", "K", "K", "K", "K", "K", "K", "K", "O", "O", "O", "O", "O", "O", "O", "O", "O", "O", "O", "O", "O", "O", "O", "O", "O", "O", "O", "O", "O", "O", "O", "O", "O", "O", "O", "O", "O", "O", "O", "O", "O", "O", "O", "O", "O", "O", "O", "Sn", "Sn", "Sn", "Ti", "Ti", "Ti", "Ti", "Ti", "Ti", "Ti", "Ti", "Ti", "Ti", "Pb", "Pb", "Pb", "Pb", "Pb", "Pb", "Pb", "Pb", "Pb", "Pb", "Pb", "Pb", "Pb"], "cell": [[5.601, 0.0, 0.0], [0.0, 5.601, 0.0], [-0.021265, -0.082706, 47.900161]], "positions": [[1.378458, 1.318064, 47.89944], [1.399723, 1.40077, 8.000824], [1.399723, 1.40077, 16.002369], [4.200223, 1.39973, 8.002266], [4.200223, 1.39973, 16.003811], [1.379512, 4.118564, 47.89944], [1.400777, 4.20127, 8.000824], [1.400777, 4.20127, 16.002369], [4.201277, 4.20023, 8.002266], [4.201277, 4.20023, 16.003811], [0.00093, 0.000111, 2.000386], [0.00093, 0.000111, 10.001931], [0.00093, 0.000111, 18.003476], [2.79957, 2.800611, 2.000386], [2.79957, 2.800611, 10.001931], [2.79957, 2.800611, 18.003476], [1.399723, 1.40077, 4.001493], [1.399723, 1.40077, 12.003038], [1.399723, 1.40077, 20.004583], [4.200223, 1.39973, 4.000052], [4.200223, 1.39973, 12.001597], [4.200223, 1.39973, 20.003142], [1.400777, 4.20127, 4.001493], [1.400777, 4.20127, 12.003038], [1.400777, 4.20127, 20.004583], [4.201277, 4.20023, 4.000052], [4.201277, 4.20023, 12.001597], [4.201277, 4.20023, 20.003142], [-0.00093, -0.000111, 6.001159], [-0.00093, -0.000111, 14.002704], [2.80143, 2.800389, 6.001159], [2.80143, 2.800389, 14.002704], [2.80143, 2.800389, 22.004249], [-0.0, -0.0, 0.0], [-0.0, -0.0, 8.001545], [-0.0, -0.0, 16.00309], [2.8005, 2.8005, 8.001545], [2.8005, 2.8005, 16.00309], [-0.0, -0.0, 4.000772], [-0.0, -0.0, 12.002317], [-0.0, -0.0, 20.003862], [2.8005, 2.8005, 4.000772], [2.8005, 2.8005, 12.002317], [2.8005, 2.8005, 20.003862], [2.80058, -1e-06, 2.000386], [2.80058, -1e-06, 10.001931], [2.80058, -1e-06, 18.003476], [-8e-05, 2.800499, 2.000386], [-8e-05, 2.800499, 10.001931], [-8e-05, 2.800499, 18.003476], [2.80042, 1e-06, 6.001159], [2.80042, 1e-06, 14.002704], [8e-05, 2.800501, 6.001159], [8e-05, 2.800501, 14.002704], [8e-05, 2.800501, 22.004249], [1.231794, 1.629061, 23.967004], [1.225251, 1.603613, 31.934977], [1.218708, 1.578165, 39.90295], [3.969105, 1.233592, 24.126778], [3.962562, 1.208144, 32.094751], [3.956019, 1.182696, 40.062724], [3.970741, 1.239954, 0.130536], [1.628622, 4.354684, 23.865706], [1.622079, 4.329236, 31.833679], [1.615536, 4.303788, 39.801652], [4.365934, 3.959215, 24.025479], [4.359391, 3.933767, 31.993452], [4.352848, 3.908319, 39.961425], [4.36757, 3.965577, 0.029237], [0.12243, 5.499366, 26.041908], [0.115887, 5.473918, 34.009881], [0.109344, 5.44847, 41.977854], [2.686144, 2.867334, 26.00179], [2.679601, 2.841886, 33.969763], [2.673058, 2.816438, 41.937736], [1.444293, 1.333938, 28.005365], [1.43775, 1.30849, 35.973338], [1.431207, 1.283042, 43.941311], [4.239652, 1.426283, 27.856736], [4.233109, 1.400835, 35.824709], [4.226566, 1.375387, 43.792682], [1.351533, 4.136546, 28.103721], [1.34499, 4.111098, 36.071694], [1.338447, 4.08565, 44.039667], [4.146891, 4.22889, 27.955092], [4.140348, 4.203442, 35.923065], [4.133805, 4.177994, 43.891038], [5.475298, 0.088911, 21.950575], [5.468755, 0.063463, 29.918548], [5.462212, 0.038015, 37.886521], [5.455669, 0.012567, 45.854494], [2.90504, 2.695494, 29.958666], [2.898497, 2.670046, 37.926639], [2.891954, 2.644598, 45.894612], [-0.001636, -0.006362, 23.996242], [-0.008179, -0.03181, 31.964215], [-0.014722, -0.057258, 39.932188], [2.798864, 2.794138, 23.996242], [2.792321, 2.76869, 31.964215], [2.785778, 2.743242, 39.932188], [2.8005, 2.8005, 0.0], [-0.004908, -0.019086, 27.980228], [-0.011451, -0.044534, 35.948201], [-0.017994, -0.069982, 43.916174], [2.795592, 2.781414, 27.980228], [2.789049, 2.755966, 35.948201], [2.782506, 2.730518, 43.916174], [2.785478, -0.034633, 26.047928], [2.778935, 5.540919, 34.015901], [2.772392, 5.515471, 41.983874], [0.01004, 2.79734, 26.02986], [0.003497, 2.771892, 33.997833], [-0.003046, 2.746444, 41.965806], [2.81225, 0.02191, 21.944555], [2.805707, -0.003538, 29.912528], [2.799164, -0.028986, 37.880501], [2.792621, -0.054434, 45.848474], [5.581145, 2.765488, 29.930596], [5.574602, 2.74004, 37.898569], [5.568059, 2.714592, 45.866542]]}, "structure_after_relaxing_A": {"symbols": ["O", "O", "O", "O", "O", "O", "O", "O", "O", "O", "O", "O", "O", "O", "O", "O", "O", "O", "O", "O", "O", "O", "O", "O", "O", "O", "O", "O", "O", "O", "O", "O", "O", "Ta", "Ta", "Ta", "Ta", "Ta", "Ta", "Ta", "Ta", "Ta", "Ta", "Ta", "K", "K", "K", "K", "K", "K", "K", "K", "K", "K", "K", "O", "O", "O", "O", "O", "O", "O", "O", "O", "O", "O", "O", "O", "O", "O", "O", "O", "O", "O", "O", "O", "O", "O", "O", "O", "O", "O", "O", "O", "O", "O", "O", "O", "O", "O", "O", "O", "O", "O", "Sn", "Sn", "Sn", "Ti", "Ti", "Ti", "Ti", "Ti", "Ti", "Ti", "Ti", "Ti", "Ti", "Pb", "Pb", "Pb", "Pb", "Pb", "Pb", "Pb", "Pb", "Pb", "Pb", "Pb", "Pb", "Pb"], "cell": [[5.601, 0.0, 0.0], [0.0, 5.601, 0.0], [-0.021265, -0.082706, 47.900161]], "positions": [[1.400918, 1.275952, 47.850102], [1.399723, 1.40077, 8.000824], [1.400074, 1.395239, 15.994525], [4.200223, 1.39973, 8.002266], [4.200908, 1.395027, 15.997629], [1.385868, 4.072729, 47.861123], [1.400777, 4.20127, 8.000824], [1.398567, 4.197035, 15.993517], [4.201277, 4.20023, 8.002266], [4.202539, 4.197098, 15.996604], [0.006827, -0.011865, 2.000974], [0.00093, 0.000111, 10.001931], [0.004665, -0.004226, 17.988286], [2.792724, 2.809974, 1.99522], [2.79957, 2.800611, 10.001931], [2.796446, 2.799534, 17.989257], [1.395671, 1.402295, 3.995291], [1.399723, 1.40077, 12.003038], [1.395989, 1.40522, 19.985741], [4.201373, 1.401886, 3.991784], [4.200223, 1.39973, 12.001597], [4.20684, 1.405284, 19.972169], [1.396256, 4.206659, 4.003819], [1.400777, 4.20127, 12.003038], [1.41439, 4.212932, 19.992433], [4.200262, 4.207265, 3.997234], [4.201277, 4.20023, 12.001597], [4.189153, 4.21169, 19.977149], [-0.002426, 0.002996, 6.00069], [-0.00093, -0.000111, 14.002704], [2.801101, 2.800632, 5.999258], [2.80143, 2.800389, 14.002704], [2.817555, 2.864571, 21.973473], [-0.015061, 0.076477, 0.051513], [0.0, -0.0, 8.001545], [0.00121, -0.000857, 15.988677], [2.8005, 2.8005, 8.001545], [2.80127, 2.79953, 16.005659], [-0.000626, 0.008579, 4.02359], [0.0, 0.0, 12.002317], [-0.000106, -0.040475, 19.971031], [2.79885, 2.811138, 3.976371], [2.8005, 2.8005, 12.002317], [2.803406, 2.738761, 20.006048], [2.796772, 0.027144, 1.985019], [2.80058, -1e-06, 10.001931], [2.801156, -0.016117, 17.984355], [-0.007184, 2.819526, 1.983502], [-8e-05, 2.800499, 10.001931], [0.001427, 2.791379, 17.986212], [2.800001, 0.003428, 6.000244], [2.80042, 1e-06, 14.002704], [-0.00075, 2.803446, 6.000176], [8e-05, 2.800501, 14.002704], [0.002679, 2.773643, 22.043835], [1.433115, 1.451461, 24.007374], [1.225251, 1.603613, 31.934977], [1.266134, 1.522134, 39.909704], [4.19016, 1.470643, 24.058491], [3.962562, 1.208144, 32.094751], [3.958562, 1.161547, 40.011222], [4.191613, 1.362579, -0.015839], [1.492124, 4.237057, 23.977558], [1.622079, 4.329236, 31.833679], [1.586857, 4.255685, 39.822193], [4.102053, 4.247889, 24.02174], [4.359391, 3.933767, 31.993452], [4.357811, 3.890691, 39.946455], [4.219417, 4.14648, -0.038624], [0.057684, 5.699266, 26.052968], [0.115887, 5.473918, 34.009881], [0.030714, 5.388659, 41.990588], [2.750792, 2.892389, 26.012946], [2.679601, 2.841886, 33.969763], [2.78487, 2.670241, 41.952357], [1.386841, 1.475946, 28.010025], [1.43775, 1.30849, 35.973338], [1.39773, 1.248798, 43.954003], [4.232984, 1.484536, 27.921183], [4.233109, 1.400835, 35.824709], [4.173212, 1.223203, 43.897892], [1.410247, 4.266148, 28.04532], [1.34499, 4.111098, 36.071694], [1.376254, 4.061345, 43.982819], [4.185507, 4.267089, 27.95539], [4.140348, 4.203442, 35.923065], [4.224516, 4.018679, 43.935504], [5.582721, -0.001438, 21.939789], [5.517172, 0.12382, 29.920337], [5.462212, 0.038015, 37.886521], [5.570391, -0.163991, 45.910368], [2.873365, 2.81895, 29.961052], [2.898497, 2.670046, 37.926639], [2.843525, 2.612015, 45.904263], [-2.3e-05, -0.018218, 23.991675], [-0.008179, -0.03181, 31.964215], [-0.020568, -0.053715, 39.938052], [2.798258, 2.707422, 24.036062], [2.792321, 2.76869, 31.964215], [2.764585, 2.761788, 39.921004], [2.774447, 2.913585, 0.061066], [-0.007371, -0.135558, 27.978929], [-0.011451, -0.044534, 35.948201], [-0.026742, 0.037767, 43.937033], [2.81078, 2.64953, 27.995574], [2.789049, 2.755966, 35.948201], [2.733261, 2.867099, 43.94809], [2.789087, -0.274795, 25.992238], [2.778935, 5.540919, 34.015901], [2.766214, 5.777666, 41.973888], [0.011238, 2.583926, 26.061898], [0.003497, 2.771892, 33.997833], [-0.139771, 2.896557, 41.991473], [2.799675, -0.235236, 22.169118], [2.793322, -0.208475, 29.919583], [2.799164, -0.028986, 37.880501], [2.737514, 0.186196, 45.9023], [5.609822, 2.633935, 29.934131], [5.574602, 2.74004, 37.898569], [5.46348, 2.922232, 45.895248]]}}, "run_times": ["r²SCAN relaxation of a strained layer in the DFT code, 4 runs (20 atoms): 23 to 92 s each on 16 vCPUs (AMD EPYC, Intel Xeon).", "r²SCAN bands and permittivity of a strained layer in the DFT code, 2 runs (20 atoms): 56 to 248 s each on 16 vCPUs (AMD EPYC, Intel Xeon).", "r²SCAN, HSE06, dielectric-dependent hybrid and spin–orbit levels of a strained layer in the DFT code, 2 runs (20 atoms): 83 to 266 s each on 16 vCPUs (AMD EPYC, Intel Xeon).", "r²SCAN relaxation of the superlattice (120 atoms): 459 s on 16 vCPUs (Intel Xeon)."]}